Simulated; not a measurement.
{"title": "HF turning OH into H₂O, on AlN(0001), with OH on three in four of the top Al atoms and H₂O on the rest", "sort": "an anion's removal by an acid", "process": "chemical etching, by neutral molecules or atoms in a vacuum, with no ions, light or solvent", "equation": "*Al + *OH + HF(g) → *Al–F + H₂O(g)", "notation": "A star marks an atom that is bound to the rest of the solid, a dot a dangling bond, and (g) one molecule or atom in the gas.", "surface": "AlN(0001), with OH on three in four of the top Al atoms and H₂O on the rest.", "molecules": ["HF, hydrogen fluoride"], "series": [{"series": "A molecule parts over two of the surface's atoms (the proton's relay: none; the surface: AlN(0001), with OH on three in four of the top Al atoms and H₂O on the rest; the atoms to which its halves are drawn: Al and OH)", "what_changes": "the etchant", "here": "HF"}, {"series": "A molecule parts over two of the surface's atoms (the etchant: HF; the surface: AlN(0001), with OH on three in four of the top Al atoms and H₂O on the rest; the atoms to which its halves are drawn: Al and OH)", "what_changes": "the proton's relay", "here": "none"}, {"series": "A molecule parts over two of the surface's atoms (the etchant: HF; the proton's relay: none; the atoms to which its halves are drawn: a cation and OH)", "what_changes": "the surface and its site", "here": "AlN(0001), with OH on three in four of the top Al atoms and H₂O on the rest; Al and OH"}], "method": {"slab": "The slab was cut from the bulk crystal, with 4 bilayers, and H on three in four of the back's N atoms, which fills its bands. The lowest 2 bilayers and those H are held. The top's arrangement is the lowest in DFT of several that annealing with the learned potential PET-MAD-S proposed. For this record DFT relaxed all but the 57 held atoms of the slab's 132 (Al₄₈N₄₈H₂₄O₁₂), in a periodic cell of 10.75 by 10.75 Å at 120° (1.00 nm²) that is 25 Å high.", "dft": "Plane-wave PAW DFT, with a cutoff of 570 eV (around which the plane waves fade out), the Γ point alone, Gaussian smearing of 0.01 eV and a dipole correction. Each gas is one molecule in a box, at the same cutoff. Structures were converged on r²SCAN+rVV10's own forces, to 0.03 eV/Å unless a doubt says otherwise, by our optimiser, in which a learned potential only chooses the next point. Each energy is then a single point with a search for lower electronic states, magnetic ones included. The values in HSE06-D3(BJ), rev-vdW-DF2, RPBE and ωB97M-V are such single points on r²SCAN+rVV10's structures, and not those methods' own minima or saddles. RPBE has no dispersion term, so can put a state that dispersion binds, as it does a large adsorbed molecule, far too high.", "search": "Paths were searched with the potential PET-MAD (PET-MAD-S 1.6, learned from r²SCAN without spin), with D3(BJ) added. From 6 choices of reacting atoms it relaxed 204 poses with the bonds half made, tried to climb from 27 of them to saddles, and drove the bonds from 16 other starts, and found 18 paths, repeats included. The choices were of these sorts: over two bonded atoms; over two atoms that aren't bonded. 7 of the lowest paths were then tried in DFT. The record gives one that runs downhill from the gas if there is one, and otherwise the lowest, preferring those without side reactions. Each saddle has a negative curvature in DFT, and was followed down on both sides. A lower path, or another reaction altogether, may exist. Any barrier between the gas and the path's start wasn't searched for in DFT. Beside those counts, a second search from 39 new starts, with another learned potential, offered DFT two further paths. The lowest product was also sought by a second search, from new starts.", "zero_point_terms": "They are harmonic, from the vibrations of 16 atoms at and around the reacting bonds, with all the others held.", "warnings": "The optimiser's points go through the program's interface for dynamics, which can warn of a trajectory's energy whenever the search jumps to an unrelated structure. A real change of electronic state at a given structure shows against its single point, and is then listed as a doubt."}, "known_errors": ["This sort of step hasn't been checked against measurements. Where 17 saddles from the same search were set against experiments, mostly for small molecules on silicon and metals, r²SCAN+rVV10's energy from the gas was off by 0.38 eV on average (70% of their mean size), and too low in 16.", "In a random 44 steps with a whole barrier, a harder search from another seed moved that by a mean 0.04 eV (3%), and lowered no highest saddle by over 0.05 eV, but in two it found only a barrier 0.3 or 0.5 eV (5 or 48%) higher. Of eight with a partial or stray path, it lowered one by 1.05 eV (75% of those barriers' mean). Of 11 with no barrier, it gave a saddle in one. ", "Energies are electronic ones, extrapolated to no smearing, with no zero-point, thermal or entropy terms and no spin–orbit coupling. They hold for this slab and coverage, and the slab's size wasn't varied for this case."], "doubts": ["Some of these results are doubtful; see the notes after them."], "reacting_bonds": {"mechanism_searched": "The molecule's F goes to Al. Its H goes to OH, which leaves as H₂O.", "site_and_mechanism": "over two atoms that aren't bonded", "bonds_to_form": ["Al85–F133", "O113–H134"], "bonds_to_break": ["F133–H134"], "bonds_free_to_break_or_stay": ["O113–Al88"]}, "outcome": "One saddle was found on the path. Once what leaves is taken away, F133 moves by 2.4 Å and bonds to Al88. No path with both motions was calculated, and one may rise higher.", "values": [{"quantity": "barrier", "definition": "The energy of the saddle less that of the adsorbed complex. The path itself starts 0.05 eV above the latter, and no barrier between those two was calculated.", "eV": {"r²SCAN+rVV10": 0.59, "HSE06-D3(BJ)": 0.61, "rev-vdW-DF2": 0.59, "RPBE": 0.74, "ωB97M-V": 0.59}, "agreement": "The slab's 4 methods with dispersion span 0.02 eV, or 3% of r²SCAN+rVV10's value.", "zero_point_term_to_add_eV": {"r²SCAN+rVV10": 0.0}}, {"quantity": "saddle's energy from the gas", "definition": "The energy of the saddle less that of the reactants apart. It's negative where the saddle lies below the gas's level.", "eV": {"r²SCAN+rVV10": -0.3, "HSE06-D3(BJ)": -0.21, "rev-vdW-DF2": -0.23, "RPBE": 0.27, "ωB97M-V": -0.13}, "agreement": "The slab's 4 methods with dispersion agree on the sign, and span 0.17 eV, or 57% of r²SCAN+rVV10's value. RPBE, without dispersion, has the opposite sign to r²SCAN+rVV10.", "zero_point_term_to_add_eV": {"r²SCAN+rVV10": 0.09}}, {"quantity": "reverse barrier", "definition": "The energy of the saddle less that of the path's end.", "eV": {"r²SCAN+rVV10": 0.58, "HSE06-D3(BJ)": 0.54, "rev-vdW-DF2": 0.46, "RPBE": 0.28, "ωB97M-V": 0.57}, "agreement": "The slab's 4 methods with dispersion span 0.12 eV, or 21% of r²SCAN+rVV10's value.", "zero_point_term_to_add_eV": {"r²SCAN+rVV10": -0.06}}, {"quantity": "adsorption energy", "definition": "The energy of the adsorbed complex less that of the reactants apart. It's negative where the gas binds, before it reacts. Only places near the reacting sites were searched.", "eV": {"r²SCAN+rVV10": -0.89, "HSE06-D3(BJ)": -0.82, "rev-vdW-DF2": -0.83, "RPBE": -0.47, "ωB97M-V": -0.72}, "agreement": "The slab's 4 methods with dispersion agree on the sign, and span 0.17 eV, or 19% of r²SCAN+rVV10's value. RPBE, without dispersion, has the same sign as r²SCAN+rVV10.", "zero_point_term_to_add_eV": {"r²SCAN+rVV10": 0.09}}, {"quantity": "reaction energy", "definition": "The energy of the products apart less that of the reactants apart. It's negative where the step releases energy. The surface after was relaxed from this path's end, and may not be in its lowest form.", "eV": {"r²SCAN+rVV10": -0.54, "HSE06-D3(BJ)": -0.49, "rev-vdW-DF2": -0.51, "RPBE": -0.63, "ωB97M-V": -0.5}, "agreement": "The slab's 4 methods with dispersion agree on the sign, and span 0.05 eV, or 9% of r²SCAN+rVV10's value. RPBE, without dispersion, has the same sign as r²SCAN+rVV10.", "zero_point_term_to_add_eV": {"r²SCAN+rVV10": 0.0}}, {"quantity": "reaction energy before anything leaves", "definition": "The energy of the path's end less that of the reactants apart.", "eV": {"r²SCAN+rVV10": -0.88, "HSE06-D3(BJ)": -0.75, "rev-vdW-DF2": -0.7, "RPBE": -0.01, "ωB97M-V": -0.71}, "agreement": "The slab's 4 methods with dispersion agree on the sign, and span 0.18 eV, or 20% of r²SCAN+rVV10's value.", "zero_point_term_to_add_eV": {"r²SCAN+rVV10": 0.15}}, {"quantity": "desorption energy of what leaves", "definition": "The energy of the products apart less that of the path's end. It includes the surface's relaxation afterwards, and no barrier to it was searched for.", "eV": {"r²SCAN+rVV10": 0.35, "HSE06-D3(BJ)": 0.26, "rev-vdW-DF2": 0.19, "RPBE": -0.62, "ωB97M-V": 0.21}, "agreement": "The slab's 4 methods with dispersion agree on the sign, and span 0.16 eV, or 46% of r²SCAN+rVV10's value. RPBE, without dispersion, has the opposite sign to r²SCAN+rVV10.", "zero_point_term_to_add_eV": {"r²SCAN+rVV10": -0.15}}], "rate_constants": {"about": "log₁₀ of rates in s⁻¹ over one saddle at one site, by harmonic transition-state theory. Each takes its method's energies, and r²SCAN+rVV10's quantum vibrations of the atoms that the zero-point terms cover, with those under 50 cm⁻¹ raised to that. The spread is that of the methods with dispersion. It isn't the whole error, since tunnelling, other paths, anharmonic motion and the other atoms' entropy are left out. None is given where a barrier is too low for the theory, or from a molecule that the method binds by under 3kT. They haven't been checked against measurements, and aren't rates of growth or etching.", "tables": [{"of": "From the gas over the saddle. It's for a free site and an ideal gas at 1 Torr, and holds while adsorbed molecules mostly desorb again. None is given where they would mostly fill the site.", "rates": [{"celsius": 250, "log10_per_second": {"r²SCAN+rVV10": 4.1, "HSE06-D3(BJ)": 3.3, "rev-vdW-DF2": 3.5, "RPBE": -1.4, "ωB97M-V": 2.5}, "spread_in_decades": 1.6}, {"celsius": 600, "log10_per_second": {"r²SCAN+rVV10": 3.1, "HSE06-D3(BJ)": 2.6, "rev-vdW-DF2": 2.7, "RPBE": -0.2, "ωB97M-V": 2.1}, "spread_in_decades": 1.0}]}, {"of": "From the adsorbed complex over the saddle. The molecule can desorb instead, so this doesn't rank gases by how readily they react.", "rates": [{"celsius": 25, "log10_per_second": {"r²SCAN+rVV10": 2.3, "HSE06-D3(BJ)": 2.0, "rev-vdW-DF2": 2.3, "RPBE": -0.3, "ωB97M-V": 2.3}, "spread_in_decades": 0.3}, {"celsius": 250, "log10_per_second": {"r²SCAN+rVV10": 6.6, "HSE06-D3(BJ)": 6.4, "rev-vdW-DF2": 6.5, "RPBE": 5.1, "ωB97M-V": 6.6}, "spread_in_decades": 0.2}, {"celsius": 600, "log10_per_second": {"r²SCAN+rVV10": 8.8, "HSE06-D3(BJ)": 8.7, "rev-vdW-DF2": 8.8, "RPBE": 7.9, "ωB97M-V": 8.8}, "spread_in_decades": 0.1}]}, {"of": "Backwards from the path's end over the saddle. The molecule can desorb instead, so this doesn't rank gases by how readily they react.", "rates": [{"celsius": 25, "log10_per_second": {"r²SCAN+rVV10": 4.0, "HSE06-D3(BJ)": 4.7, "rev-vdW-DF2": null, "RPBE": null, "ωB97M-V": null}}, {"celsius": 250, "log10_per_second": {"r²SCAN+rVV10": 7.9, "HSE06-D3(BJ)": null, "rev-vdW-DF2": null, "RPBE": null, "ωB97M-V": null}}]}]}, "states": {"about": "All of these are r²SCAN+rVV10's, unless a key names another method. An atom's number is its place in the cell, and a bonded neighbour is any atom within about 1.3 times the sum of the covalent radii, which at a saddle can be a mere contact. Energies count from the surface before the step, with any arriving gas far away. An imaginary wavenumber is from DFT's curvature along a direction that the optimiser's model gave, so its size is a lower limit. Stiff vibrations are the harmonic ones above 1300 cm⁻¹, of the atoms around the reacting bonds alone. A slab's gap and edges are those of the whole thin slab at its k-points, surface states and underside included, so they aren't the material's own. Where a molecule has no bound empty level, its LUMO is a state of its box. The dipole is the whole cell's, and is positive where its positive end is on top.", "in_order": [{"state": "the surface before the step", "is": "a minimum", "lengths_Å": {"O113–Al88": 1.76}, "stiff_vibrations_per_cm": [2848, 3807, 3831], "bonded_neighbours_Å": {"Al85": "O106 1.74, N84 1.89, N76 1.91, N73 1.91", "Al88": "O113 1.76, N75 1.90, N78 1.90, N76 1.90", "O113": "H121 0.96, Al88 1.76"}, "bader_charges_e": {"Al85": 2.52, "Al88": 2.52, "O113": -1.43}, "gap_eV": {"r²SCAN+rVV10": 3.51, "HSE06-D3(BJ)": 4.03}, "band_edges_from_the_vacuum_eV": {"r²SCAN+rVV10": {"highest_filled": -6.9, "lowest_empty": -3.39}, "HSE06-D3(BJ)": {"highest_filled": -7.54, "lowest_empty": -3.52}}, "dipole_e_Å": -1.44}, {"state": "the arriving gas", "is": "a molecule of HF", "lengths_Å": {"F133–H134": 0.92}, "stiff_vibrations_per_cm": [4095], "bonded_neighbours_Å": {"F133": "H134 0.92", "H134": "F133 0.92"}, "bader_charges_e": {"F133": -0.72, "H134": 0.72}, "homo_lumo_gap_eV": {"r²SCAN+rVV10": 9.73, "HSE06-D3(BJ)": 10.74}}, {"state": "the adsorbed complex", "is": "a minimum off the path, the lowest that was found with the gas whole, which may lie at another site", "energy_eV": -0.89, "lengths_Å": {"F133–H134": 1.03, "H134–O113": 1.36, "F133–H116": 1.73}, "stiff_vibrations_per_cm": [1347, 2181, 3073, 3555, 3730], "bonded_neighbours_Å": {"O113": "H121 0.98, Al88 1.78", "H116": "O115 0.97", "F133": "H134 1.03", "H134": "F133 1.03"}, "bader_charges_e": {"O113": -1.44, "H116": 0.65, "F133": -0.79, "H134": 0.72, "sum over the atoms from the gas": -0.07}, "gap_eV": {"r²SCAN+rVV10": 3.53, "HSE06-D3(BJ)": 4.03}, "dipole_e_Å": -1.67, "other_bonds_since_the_reactants": "H112–O122 formed, and O111–H112 parted"}, {"state": "the path's start", "is": "a minimum", "energy_eV": -0.84, "lengths_Å": {"Al85–F133": 3.94, "O113–H134": 1.33, "F133–H134": 1.04, "O113–Al88": 1.78}, "other_bonds_since_the_reactants": "H112–O122 formed, and O111–H112 parted"}, {"state": "the saddle", "is": "a saddle", "energy_eV": -0.3, "lengths_Å": {"Al85–F133": 2.95, "O113–H134": 1.27, "F133–H134": 1.08, "O113–Al88": 1.79}, "angles_deg": {"H134–F133–Al85": 93, "F133–H134–O113": 168, "Al88–O113–H134": 113}, "imaginary_wavenumber_per_cm": 50, "stiff_vibrations_per_cm": [1433, 1642, 3332, 3521, 3801], "bonded_neighbours_Å": {"Al85": "O106 1.79, N76 1.89, N73 1.89, N84 1.92", "Al88": "O113 1.79, N78 1.87, N75 1.88, N76 1.88", "O113": "H121 0.98, Al88 1.79", "F133": "H134 1.08", "H134": "F133 1.08"}, "bader_charges_e": {"Al85": 2.52, "Al88": 2.52, "O113": -1.43, "F133": -0.8, "H134": 0.7}, "gap_eV": {"r²SCAN+rVV10": 3.45, "HSE06-D3(BJ)": 3.95}, "dipole_e_Å": -1.44, "other_bonds_since_the_reactants": "Al86–O106 and H112–O122 formed, and O111–H112 parted"}, {"state": "the path's end", "is": "a minimum", "energy_eV": -0.88, "lengths_Å": {"Al85–F133": 1.8, "O113–H134": 0.97, "F133–H134": 1.89, "O113–Al88": 1.88}, "stiff_vibrations_per_cm": [1556, 2287, 3491, 3596, 3857], "bonded_neighbours_Å": {"Al85": "F133 1.80, N76 1.92, N73 1.97, N84 1.99, O106 1.93", "Al88": "N76 1.84, N78 1.86, N75 1.86, O113 1.88", "O113": "H134 0.97, H121 1.05, Al88 1.88", "F133": "Al85 1.80", "H134": "O113 0.97"}, "bader_charges_e": {"Al85": 2.55, "Al88": 2.52, "O113": -1.38, "F133": -0.9, "H134": 0.64}, "gap_eV": {"r²SCAN+rVV10": 3.48, "HSE06-D3(BJ)": 3.97}, "dipole_e_Å": -1.12, "other_bonds_since_the_reactants": "Al86–O106, Al89–O106 and H112–O122 formed, and O111–H112 parted"}, {"state": "the surface after the step", "is": "a minimum", "lengths_Å": {"Al85–F133": 3.53}, "stiff_vibrations_per_cm": [2862, 3837], "bonded_neighbours_Å": {"Al85": "O106 1.74, N84 1.89, N76 1.90, N73 1.91", "Al88": "F133 1.69, N76 1.89, N75 1.89, N78 1.90", "F133": "Al88 1.69"}, "bader_charges_e": {"Al85": 2.52, "Al88": 2.53, "F133": -0.9}, "gap_eV": {"r²SCAN+rVV10": 3.52, "HSE06-D3(BJ)": 4.03}, "band_edges_from_the_vacuum_eV": {"r²SCAN+rVV10": {"highest_filled": -6.96, "lowest_empty": -3.45}, "HSE06-D3(BJ)": {"highest_filled": -7.61, "lowest_empty": -3.58}}, "dipole_e_Å": -1.47, "other_bonds_since_the_reactants": "Al88–F133 and H112–O122 formed, and O111–H112 parted"}, {"state": "the leaving gas", "is": "a molecule of H₂O", "lengths_Å": {"O113–H134": 0.96}, "stiff_vibrations_per_cm": [1642, 3811, 3911], "bonded_neighbours_Å": {"O113": "H134 0.96, H121 0.96", "H134": "O113 0.96"}, "bader_charges_e": {"O113": -1.14, "H134": 0.57}, "homo_lumo_gap_eV": {"r²SCAN+rVV10": 7.22, "HSE06-D3(BJ)": 7.97}}]}, "structures": {"about": "Positions in Å of the reacting groups and the atoms that hold them, with the vacuum along +z. The minima and saddles are r²SCAN+rVV10's. The slab is periodic in its plane, so two bonded atoms may be printed a cell apart.", "the path's start": "N73 -1.77 6.20 14.42; N75 0.87 1.57 14.47; N76 0.91 4.65 14.50; N78 3.61 3.11 14.47; N84 -1.80 3.10 14.45; Al85 -0.91 4.65 15.09; Al88 1.82 3.10 15.06; O106 -1.12 4.72 16.81; O113 1.97 3.02 16.83; H121 2.83 2.69 17.14; F133 0.24 2.91 18.44; H134 1.04 2.98 17.78", "the saddle": "N73 -1.87 6.23 14.36; N75 0.88 1.56 14.46; N76 0.94 4.65 14.45; N78 3.60 3.08 14.42; N84 -1.75 3.16 14.53; Al85 -0.85 4.78 15.04; Al88 1.82 3.09 15.01; O106 -0.57 5.94 16.37; O113 1.92 3.05 16.80; H121 2.72 3.50 17.13; F133 -0.20 3.56 17.64; H134 0.82 3.36 17.35", "the path's end": "N73 -1.85 6.17 14.46; N75 0.88 1.57 14.48; N76 0.95 4.65 14.44; N78 3.60 3.07 14.41; N84 -1.78 3.14 14.49; Al85 -0.80 4.70 15.23; Al88 1.82 3.11 14.94; O106 -0.11 6.19 16.23; O113 2.06 3.25 16.80; H121 2.95 3.77 16.98; F133 -0.55 3.81 16.77; H134 1.28 3.69 17.20"}, "notes_on_the_results": {"doubts": ["The slab is undoped, so the field of the crystal's spontaneous polarisation isn't screened by carriers. Its lowest empty level lies at its back, which narrows its gap and can take an adsorbate's electron.", "By the adsorbed complex, H112–O122 formed, and O111–H112 parted too. The equation doesn't show that, and the energies include it."]}, "run_times": ["search for the step's paths with the learned potential PET-MAD and D3(BJ) (134 atoms): 4,374 s on 16 vCPUs (AMD EPYC).", "starts for a second search with the learned potential PET-MAD and D3(BJ) (134 atoms): 425 s on 8 vCPUs (AMD EPYC).", "searches for saddles and their ends with a learned potential, and not DFT (134 atoms): 68 s on one shared H100.", "single points on a second search's paths with the learned potential PET-MAD and D3(BJ) (134 atoms): 380 s on 4 vCPUs (AMD EPYC).", "r²SCAN+rVV10 relaxation, with the learned potential PET-MAD choosing the steps, 10 runs (131 to 134 atoms): 26 to 166 s each on 16 vCPUs (AMD EPYC, AMD EPYC 9755, Intel Xeon).", "r²SCAN+rVV10 single point, with a search for lower electronic states, 13 runs (131 to 134 atoms): 39 to 116 s each on 16 vCPUs (AMD EPYC, Intel Xeon).", "r²SCAN+rVV10 relaxation of a molecule in the DFT code, with the learned potential PET-MAD choosing the steps, 2 runs (2 to 3 atoms): 11 to 43 s each on 8 vCPUs (AMD EPYC, Intel Xeon).", "r²SCAN+rVV10 single point of a molecule in the DFT code, with a search for lower electronic states, 2 runs (2 to 3 atoms): 17 to 39 s each on 8 vCPUs (AMD EPYC, Intel Xeon).", "r²SCAN+rVV10 search for saddles and their ends in the DFT code, with the learned potential PET-MAD choosing the steps (134 atoms): 1,115 s on 16 vCPUs (Intel Xeon).", "search for the lowest product with the learned potential PET-MAD and D3(BJ) (134 atoms): 437 s on 16 vCPUs (Intel Xeon).", "first guesses at the step's saddles with the learned potential PET-MAD and D3(BJ) (134 atoms): 582 s on 16 vCPUs (AMD EPYC).", "relaxations with a learned potential, and not DFT (131 atoms): 32 s on one shared H100.", "checks of the proposed structures with the learned potential PET-MAD and D3(BJ) (134 atoms): 37 s on 8 vCPUs (Intel Xeon).", "relaxations with the learned potential PET-MAD and D3(BJ) (131 atoms): 42 s on 8 vCPUs (Intel Xeon).", "rev-vdW-DF2 single point, with a search for lower electronic states, 2 runs (131 to 132 atoms): 59 to 82 s each on 16 vCPUs (Intel Xeon).", "RPBE single point, with a search for lower electronic states, 2 runs (131 to 132 atoms): 18 to 30 s each on 16 vCPUs (AMD EPYC, Intel Xeon).", "HSE06-D3(BJ) single point, with a search for lower electronic states, 2 runs (131 to 132 atoms): 245 to 250 s each on 16 vCPUs (Intel Xeon).", "ωB97M-V single point, with a search for lower electronic states, 2 runs (131 to 132 atoms): 462 to 659 s each on 16 vCPUs (AMD EPYC 9755, Intel Xeon).", "rev-vdW-DF2 single point of a molecule in the DFT code, with a search for lower electronic states, 2 runs (2 to 3 atoms): 9 to 37 s each on 8 vCPUs (AMD EPYC, Intel Xeon).", "RPBE single point of a molecule in the DFT code, with a search for lower electronic states, 2 runs (2 to 3 atoms): 6 to 23 s each on 8 vCPUs (AMD EPYC, Intel Xeon).", "HSE06-D3(BJ) single point of a molecule in the DFT code, with a search for lower electronic states, 2 runs (2 to 3 atoms): 12 to 50 s each on 8 vCPUs (AMD EPYC, Intel Xeon).", "ωB97M-V single point of a molecule in the DFT code, with a search for lower electronic states, 2 runs (2 to 3 atoms): 30 to 124 s each on 8 vCPUs (AMD EPYC, Intel Xeon).", "rev-vdW-DF2 single points on 4 structures in the DFT code, with a search for lower electronic states (134 atoms): 281 s on 16 vCPUs (Intel Xeon).", "RPBE single points on 4 structures in the DFT code, with a search for lower electronic states (134 atoms): 79 s on 16 vCPUs (AMD EPYC).", "HSE06-D3(BJ) single points on 4 structures in the DFT code, with a search for lower electronic states (134 atoms): 1,556 s on 16 vCPUs (Intel Xeon).", "ωB97M-V single points on 4 structures in the DFT code, with a search for lower electronic states (134 atoms): 2,261 s on 16 vCPUs (Intel Xeon 6975P-C).", "r²SCAN+rVV10 force constants by finite differences in the DFT code, 5 runs (131 to 134 atoms): 422 to 1,016 s each on 16 vCPUs (AMD EPYC, AMD EPYC 9755, Intel Xeon 6975P-C).", "r²SCAN+rVV10 force constants by finite differences in the DFT code, 2 runs (2 to 3 atoms): 25 to 119 s each on 8 vCPUs (AMD EPYC, Intel Xeon)."]}